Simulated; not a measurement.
{"formula": "Y4GeAs2S", "space_group": "P2/m", "property": "orbital make-up of the electronic states", "method": {"name": "r²SCAN, with Löwdin's projections of the states", "program": "our DFT code", "known_error": "In our tests on 61 crystals, our DFT code and VASP agreed within 0.05 eV on a centre and 1 point on a share nine times in ten, but another choice of orbitals often changes a share by 10 to 60% of itself, and typically moves a centre by 0.1 eV, or by 0.3 for an early metal's d and 0.7 for a metal's p."}, "notes": ["Our DFT code projects the states on free atoms' orbitals, made orthogonal by Löwdin's method, and our own script averages over energy, so counts and shares are approximate.", "A shell's centre is the mean energy of the middle 80% of its filled states, over all its element's atoms, and its marks are the means around their 10% and 90% points. Its count includes its share of the bonds, so a formally empty shell has one too.", "Energies are from the Fermi level, and states are counted down to −17 eV. A shell may have gaps between its marks, so its centre is a mean and needn't be a level. Weight in a distant band can pull a mark far out, and the centre too.", "Densities of states are of both spins, and are converged to about 5%, except beside narrow peaks and in dips. Those at the Fermi level are averaged over about 0.1 eV, so beside a steep edge they take in its tail.", "The rest of the states lies in shells that aren't named, such as most elements' outer s, or in no orbital, as between the atoms. Most metals' empty p shells aren't projected on, so their neighbours' counts and shares take in part of that weight.", "The d shell of Y is wide enough to take in part of the neighbours' states, so its weight in the filled states and at the Fermi level can be too high."], "values": {"filled_shells": {"Y 4d": {"electrons_per_atom": 1.9, "centre_eV": null, "lower_mark_eV": null, "upper_mark_eV": -0.8}, "Ge 4s": {"electrons_per_atom": 1.4, "centre_eV": -7.86, "lower_mark_eV": -8.1, "upper_mark_eV": -6.7}, "Ge 4p": {"electrons_per_atom": 3.2, "centre_eV": -1.34, "lower_mark_eV": -3.1, "upper_mark_eV": -0.5}, "As 4s": {"electrons_per_atom": 1.5, "centre_eV": -10.62, "lower_mark_eV": -10.9, "upper_mark_eV": -10.0}, "As 4p": {"electrons_per_atom": 4.0, "centre_eV": -2.52, "lower_mark_eV": -3.7, "upper_mark_eV": -1.4}, "S 3p": {"electrons_per_atom": 4.8, "centre_eV": -4.42, "lower_mark_eV": -5.0, "upper_mark_eV": -3.0}}, "states_at_the_fermi_level_per_eV_per_atom": 0.12, "mean_states_per_eV_per_atom_in_ranges_from_the_fermi_level": {"−1.5 to 0 eV": 0.45, "−0.3 to 0 eV": 0.14, "0 to 0.3 eV": 0.12, "0 to 1.5 eV": 0.24}, "shares_at_the_fermi_level_percent": {"Y 4d": 55, "Ge 4p": 25, "As 4p": 15, "S 3p": 2, "the rest": 3}, "states_at_the_fermi_level_per_eV_per_atom_of_its_element": {"Y 4d": 0.13, "Ge 4s": 0.001, "Ge 4p": 0.23, "As 4s": 0.001, "As 4p": 0.07, "S 3p": 0.017}}, "structure": {"cell": {"a": 7.076, "b": 4.083, "c": 7.077, "beta": 109.31}, "sites": [["Y", "2m", 0.2503, 0, 0.7542], ["Y", "2n", 0.2483, 0.5, 0.2489], ["Ge", "1a", 0, 0, 0], ["As", "1e", 0.5, 0.5, 0], ["As", "1g", 0.5, 0, 0.5], ["S", "1f", 0, 0.5, 0.5]], "relaxed_in": "r²SCAN", "starting_structure": "a calculated one from the Alexandria database"}, "ground_state": {"method": "r²SCAN", "program": "our DFT code", "energy_above_hull_meV_per_atom": 14, "magnetic_order": "none"}, "notes_on_the_results": {"notes": ["Part of Y 4d lies far down, among the s bands, which pull its lower mark down to −8.6 eV, and can pull its centre too, which comes out at −2.81 eV, so neither is given as a value.", "Within 1.5 eV of the Fermi level the density of states, per eV and atom and averaged over about 0.1 eV, is highest (0.72) at −1.35 eV. Within 1.5 eV of the Fermi level it is lowest (0.10) at +0.05 eV."]}, "run_times": {"this_property": ["Our DFT code, r²SCAN single point with density of states (8 atoms, 324 k-points, 1,600-point k-mesh for the density of states): 30 s on 16 vCPUs (AMD EPYC)."]}}